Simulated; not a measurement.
{"material": "amorphous Y₀.₈Ga₀.₂O₁.₅ on 4H-SiC", "family": "amorphous insulators on GaN and silicon carbide", "design": {"channel": "4H-SiC", "host": "Y", "guest": "Ga", "share": 0.2, "nitrogen": 0}, "what": "one periodic stack of amorphous Y₀.₈Ga₀.₂O₁.₅ and 4H-SiC(0001), with two interfaces", "formula": "Ga8Y32C120H24O72Si120", "method": "Quenched from the melt with the learned potential PET-MAD, and partly relaxed in r²SCAN with the channel's inner planes held. The barriers use this stack's line-up, HSE06 edges for the channel, and dielectric-dependent PBE0 edges for the vibrating glass. The channel is two mirrored halves, whose backs are capped with hydrogen and face each other across a gap.", "check_against_measurements": {"summary": "Barriers for holes were compared with 18 photoemission values from three groups, mostly of simple oxides on GaN. A change of insulator within one group's values was 0.63 eV off, against 1.03 eV for predicting no change, but among the metal oxides alone it was hardly better than predicting no change. Barriers for electrons failed the same check (1.6 eV off, no better than no change), and oxynitrides, the interface's own dipole and the other properties are unchecked.", "properties": {"barrier for holes": {"bar": "missed, with an error in a change of 0.63 eV, where 0.5 was allowed and predicting no change gives 1.03", "least_change_taken_as_resolved": "0.65 eV"}}, "failed": {"barrier for electrons": "an error in a change of 1.63 eV, against a bar of 0.50 and 1.60 for predicting no change"}}, "known_limit": "Against 12 measured cases on GaN and SiC, ten of this method's conduction edges were within about 0.8 eV, as often high as low. MgO's was about 3 eV too low, and that of an oxide of Al and Ti 1.5 eV too high. So a change in the barrier for electrons between insulators was no better than predicting none.", "caveats": ["By our own rule, a cell is partly crystallised if its cations' strongest Bragg peak is over half a perfect crystal's. Glassy ones have 0.15 to 0.4 of it, and some lie between.", "The hybrid's gaps of these glasses can miss those of real films by about 2 eV either way. Silica's is 9.9 eV against a measured 8.9 (Afanas'ev and Stesmans, 2000), and MgO's barriers on GaN are 2.3 eV for holes and 0.1 for electrons, against a measured 1.2 and 2.8 (Supardan and colleagues, 2019)."], "quench_ps": 13.8, "partly_crystallised": false, "strongest_bragg_peak_of_the_cations": 0.273, "barriers_ev": {"electrons": -0.178, "holes": 2.576}, "r2scan_gap_at_one_k_point_ev": 2.218, "largest_force_left_ev_angstrom": 0.065, "structure_from_learned_potential": {"lattice_angstrom": [[9.228, 5.328, 0.0], [-9.228, 5.328, 0.0], [0.0, 0.0, 45.939]], "sites_fractional": [["Si", 0.9987, 0.4984, 0.5976], ["Si", 0.1565, 0.8265, 0.5943], ["Si", 0.0049, 0.0026, 0.5954], ["Si", 0.1664, 0.3323, 0.5976], ["Si", 0.3296, 0.6713, 0.5961], ["Si", 0.3323, 0.1652, 0.5971], ["Si", 0.4968, 0.4983, 0.5971], ["Si", 0.662, 0.8308, 0.5974], ["Si", 0.5104, 0.0046, 0.5953], ["Si", 0.6688, 0.3362, 0.5983], ["Si", 0.8303, 0.6697, 0.5967], ["Si", 0.8329, 0.1671, 0.6001], ["C", 0.162, 0.6636, 0.5818], ["C", 0.3333, 0.9975, 0.5843], ["C", 0.1697, 0.1692, 0.5825], ["C", 0.3309, 0.5013, 0.5839], ["C", 0.5003, 0.834, 0.5821], ["C", 0.4991, 0.3319, 0.5837], ["C", 0.6625, 0.6654, 0.5831], ["C", 0.8325, 1.0, 0.5848], ["C", 0.6727, 0.1725, 0.5831], ["C", 0.8338, 0.5027, 0.5838], ["C", 0.9961, 0.8341, 0.5813], ["C", 0.9992, 0.3313, 0.5844], ["Si", 0.1655, 0.6655, 0.5414], ["Si", 0.3336, 0.9999, 0.5421], ["Si", 0.1675, 0.1676, 0.5416], ["Si", 0.3326, 0.5, 0.5423], ["Si", 0.5003, 0.8332, 0.5415], ["Si", 0.4999, 0.333, 0.5423], ["Si", 0.6658, 0.6664, 0.542], ["Si", 0.8327, 0.0002, 0.5426], ["Si", 0.6686, 0.1683, 0.5421], ["Si", 0.8333, 0.5003, 0.5424], ["Si", 0.9988, 0.8331, 0.541], ["Si", 0.9994, 0.3326, 0.5426], ["C", 0.1667, 0.5, 0.5281], ["C", 0.3333, 0.8333, 0.5281], ["C", 0.1667, 1.0, 0.5281], ["C", 0.3333, 0.3333, 0.5281], ["C", 0.5, 0.6667, 0.5281], ["C", 0.5, 0.1667, 0.5281], ["C", 0.6667, 0.5, 0.5281], ["C", 0.8333, 0.8333, 0.5281], ["C", 0.6667, 1.0, 0.5281], ["C", 0.8333, 0.3333, 0.5281], ["C", 0.0, 0.6667, 0.5281], ["C", 0.0, 0.1667, 0.5281], ["Si", 0.1667, 0.5, 0.4869], ["Si", 0.3333, 0.8333, 0.4869], ["Si", 0.1667, 1.0, 0.4869], ["Si", 0.3333, 0.3333, 0.4869], ["Si", 0.5, 0.6667, 0.4869], ["Si", 0.5, 0.1667, 0.4869], ["Si", 0.6667, 0.5, 0.4869], ["Si", 0.8333, 0.8333, 0.4869], ["Si", 0.6667, 1.0, 0.4869], ["Si", 0.8333, 0.3333, 0.4869], ["Si", 0.0, 0.6667, 0.4869], ["Si", 0.0, 0.1667, 0.4869], ["C", 0.1667, 0.6667, 0.4732], ["C", 0.3333, 0.0, 0.4732], ["C", 0.1667, 0.1667, 0.4732], ["C", 0.3333, 0.5, 0.4732], ["C", 0.5, 0.8333, 0.4732], ["C", 0.5, 0.3333, 0.4732], ["C", 0.6667, 0.6667, 0.4732], ["C", 0.8333, 0.0, 0.4732], ["C", 0.6667, 0.1667, 0.4732], ["C", 0.8333, 0.5, 0.4732], ["C", 0.0, 0.8333, 0.4732], ["C", 0.0, 0.3333, 0.4732], ["Si", 0.1667, 0.6667, 0.4321], ["Si", 0.3333, 0.0, 0.4321], ["Si", 0.1667, 0.1667, 0.4321], ["Si", 0.3333, 0.5, 0.4321], ["Si", 0.5, 0.8333, 0.4321], ["Si", 0.5, 0.3333, 0.4321], ["Si", 0.6667, 0.6667, 0.4321], ["Si", 0.8333, 0.0, 0.4321], ["Si", 0.6667, 0.1667, 0.4321], ["Si", 0.8333, 0.5, 0.4321], ["Si", 0.0, 0.8333, 0.4321], ["Si", 0.0, 0.3333, 0.4321], ["C", 1.0, 0.5, 0.4185], ["C", 0.1667, 0.8333, 0.4185], ["C", 0.0, 0.0, 0.4185], ["C", 0.1667, 0.3333, 0.4185], ["C", 0.3333, 0.6667, 0.4185], ["C", 0.3333, 0.1667, 0.4185], ["C", 0.5, 0.5, 0.4185], ["C", 0.6667, 0.8333, 0.4185], ["C", 0.5, 1.0, 0.4185], ["C", 0.6667, 0.3333, 0.4185], ["C", 0.8333, 0.6667, 0.4185], ["C", 0.8333, 0.1667, 0.4185], ["Si", 1.0, 0.5, 0.3773], ["Si", 0.1667, 0.8333, 0.3773], ["Si", 0.0, 0.0, 0.3773], ["Si", 0.1667, 0.3333, 0.3773], ["Si", 0.3333, 0.6667, 0.3773], ["Si", 0.3333, 0.1667, 0.3773], ["Si", 0.5, 0.5, 0.3773], ["Si", 0.6667, 0.8333, 0.3773], ["Si", 0.5, 1.0, 0.3773], ["Si", 0.6667, 0.3333, 0.3773], ["Si", 0.8333, 0.6667, 0.3773], ["Si", 0.8333, 0.1667, 0.3773], ["C", 0.1667, 0.6667, 0.3636], ["C", 0.3333, 0.0, 0.3636], ["C", 0.1667, 0.1667, 0.3636], ["C", 0.3333, 0.5, 0.3636], ["C", 0.5, 0.8333, 0.3636], ["C", 0.5, 0.3333, 0.3636], ["C", 0.6667, 0.6667, 0.3636], ["C", 0.8333, 0.0, 0.3636], ["C", 0.6667, 0.1667, 0.3636], ["C", 0.8333, 0.5, 0.3636], ["C", 0.0, 0.8333, 0.3636], ["C", 0.0, 0.3333, 0.3636], ["H", 0.1667, 0.6667, 0.3403], ["H", 0.3333, 0.0, 0.3403], ["H", 0.1667, 0.1667, 0.3403], ["H", 0.3333, 0.5, 0.3403], ["H", 0.5, 0.8333, 0.3403], ["H", 0.5, 0.3333, 0.3403], ["H", 0.6667, 0.6667, 0.3403], ["H", 0.8333, 0.0, 0.3403], ["H", 0.6667, 0.1667, 0.3403], ["H", 0.8333, 0.5, 0.3403], ["H", 0.0, 0.8333, 0.3403], ["H", 0.0, 0.3333, 0.3403], ["Si", 0.0035, 0.5065, 0.9994], ["Si", 0.1663, 0.8351, 0.0011], ["Si", 0.0023, 0.0009, 0.0004], ["Si", 0.164, 0.3326, 0.9996], ["Si", 0.3359, 0.6701, 0.9998], ["Si", 0.3364, 0.1704, 0.9985], ["Si", 0.5016, 0.503, 0.0003], ["Si", 0.668, 0.8414, 0.9975], ["Si", 0.5016, 0.0053, 0.003], ["Si", 0.6707, 0.3414, 0.9991], ["Si", 0.8289, 0.6675, 0.0009], ["Si", 0.8332, 0.176, 0.9998], ["C", 0.1698, 0.6708, 0.0139], ["C", 0.3317, 0.0032, 0.0141], ["C", 0.169, 0.1682, 0.0133], ["C", 0.3327, 0.501, 0.0127], ["C", 0.5018, 0.8366, 0.014], ["C", 0.5018, 0.336, 0.0133], ["C", 0.6652, 0.6722, 0.0134], ["C", 0.8357, 0.0061, 0.0125], ["C", 0.6678, 0.1738, 0.014], ["C", 0.8351, 0.504, 0.0137], ["C", 0.9988, 0.8331, 0.0137], ["C", 0.0015, 0.3384, 0.0137], ["Si", 0.1673, 0.6673, 0.0549], ["Si", 0.3326, 0.0007, 0.0551], ["Si", 0.1673, 0.167, 0.0545], ["Si", 0.3331, 0.5001, 0.0544], ["Si", 0.5006, 0.8334, 0.0548], ["Si", 0.5003, 0.3335, 0.0545], ["Si", 0.6662, 0.6679, 0.0546], ["Si", 0.8335, 0.001, 0.0542], ["Si", 0.6673, 0.1685, 0.055], ["Si", 0.8334, 0.5003, 0.0547], ["Si", 0.9997, 0.8331, 0.055], ["Si", 0.0003, 0.3341, 0.0546], ["C", 0.1667, 0.5, 0.0684], ["C", 0.3333, 0.8333, 0.0684], ["C", 0.1667, 1.0, 0.0684], ["C", 0.3333, 0.3333, 0.0684], ["C", 0.5, 0.6667, 0.0684], ["C", 0.5, 0.1667, 0.0684], ["C", 0.6667, 0.5, 0.0684], ["C", 0.8333, 0.8333, 0.0684], ["C", 0.6667, 1.0, 0.0684], ["C", 0.8333, 0.3333, 0.0684], ["C", 0.0, 0.6667, 0.0684], ["C", 0.0, 0.1667, 0.0684], ["Si", 0.1667, 0.5, 0.1096], ["Si", 0.3333, 0.8333, 0.1096], ["Si", 0.1667, 1.0, 0.1096], ["Si", 0.3333, 0.3333, 0.1096], ["Si", 0.5, 0.6667, 0.1096], ["Si", 0.5, 0.1667, 0.1096], ["Si", 0.6667, 0.5, 0.1096], ["Si", 0.8333, 0.8333, 0.1096], ["Si", 0.6667, 1.0, 0.1096], ["Si", 0.8333, 0.3333, 0.1096], ["Si", 0.0, 0.6667, 0.1096], ["Si", 0.0, 0.1667, 0.1096], ["C", 0.1667, 0.6667, 0.1233], ["C", 0.3333, 0.0, 0.1233], ["C", 0.1667, 0.1667, 0.1233], ["C", 0.3333, 0.5, 0.1233], ["C", 0.5, 0.8333, 0.1233], ["C", 0.5, 0.3333, 0.1233], ["C", 0.6667, 0.6667, 0.1233], ["C", 0.8333, 0.0, 0.1233], ["C", 0.6667, 0.1667, 0.1233], ["C", 0.8333, 0.5, 0.1233], ["C", 0.0, 0.8333, 0.1233], ["C", 0.0, 0.3333, 0.1233], ["Si", 0.1667, 0.6667, 0.1644], ["Si", 0.3333, 0.0, 0.1644], ["Si", 0.1667, 0.1667, 0.1644], ["Si", 0.3333, 0.5, 0.1644], ["Si", 0.5, 0.8333, 0.1644], ["Si", 0.5, 0.3333, 0.1644], ["Si", 0.6667, 0.6667, 0.1644], ["Si", 0.8333, 0.0, 0.1644], ["Si", 0.6667, 0.1667, 0.1644], ["Si", 0.8333, 0.5, 0.1644], ["Si", 0.0, 0.8333, 0.1644], ["Si", 0.0, 0.3333, 0.1644], ["C", 1.0, 0.5, 0.178], ["C", 0.1667, 0.8333, 0.178], ["C", 0.0, 0.0, 0.178], ["C", 0.1667, 0.3333, 0.178], ["C", 0.3333, 0.6667, 0.178], ["C", 0.3333, 0.1667, 0.178], ["C", 0.5, 0.5, 0.178], ["C", 0.6667, 0.8333, 0.178], ["C", 0.5, 1.0, 0.178], ["C", 0.6667, 0.3333, 0.178], ["C", 0.8333, 0.6667, 0.178], ["C", 0.8333, 0.1667, 0.178], ["Si", 1.0, 0.5, 0.2192], ["Si", 0.1667, 0.8333, 0.2192], ["Si", 0.0, 0.0, 0.2192], ["Si", 0.1667, 0.3333, 0.2192], ["Si", 0.3333, 0.6667, 0.2192], ["Si", 0.3333, 0.1667, 0.2192], ["Si", 0.5, 0.5, 0.2192], ["Si", 0.6667, 0.8333, 0.2192], ["Si", 0.5, 1.0, 0.2192], ["Si", 0.6667, 0.3333, 0.2192], ["Si", 0.8333, 0.6667, 0.2192], ["Si", 0.8333, 0.1667, 0.2192], ["C", 0.1667, 0.6667, 0.233], ["C", 0.3333, 0.0, 0.233], ["C", 0.1667, 0.1667, 0.233], ["C", 0.3333, 0.5, 0.233], ["C", 0.5, 0.8333, 0.233], ["C", 0.5, 0.3333, 0.233], ["C", 0.6667, 0.6667, 0.233], ["C", 0.8333, 0.0, 0.233], ["C", 0.6667, 0.1667, 0.233], ["C", 0.8333, 0.5, 0.233], ["C", 0.0, 0.8333, 0.233], ["C", 0.0, 0.3333, 0.233], ["H", 0.1667, 0.6667, 0.2563], ["H", 0.3333, 0.0, 0.2563], ["H", 0.1667, 0.1667, 0.2563], ["H", 0.3333, 0.5, 0.2563], ["H", 0.5, 0.8333, 0.2563], ["H", 0.5, 0.3333, 0.2563], ["H", 0.6667, 0.6667, 0.2563], ["H", 0.8333, 0.0, 0.2563], ["H", 0.6667, 0.1667, 0.2563], ["H", 0.8333, 0.5, 0.2563], ["H", 0.0, 0.8333, 0.2563], ["H", 0.0, 0.3333, 0.2563], ["O", 0.157, 0.1919, 0.8468], ["Y", 0.5519, 0.1698, 0.9317], ["Y", 0.6107, 0.8268, 0.9157], ["O", 0.5308, 0.3049, 0.8028], ["Y", 0.461, 0.6585, 0.8346], ["O", 0.8165, 0.6646, 0.9652], ["O", 0.5042, 0.4975, 0.9645], ["Y", 0.3675, 0.2263, 0.8368], ["O", 0.6523, 0.824, 0.6335], ["O", 0.7109, 0.8817, 0.696], ["O", 0.9489, 0.316, 0.846], ["O", 0.2463, 0.4978, 0.6878], ["Ga", 0.0739, 0.8752, 0.8193], ["Y", 0.9798, 0.6595, 0.6622], ["Y", 0.6449, 0.5283, 0.8741], ["O", 0.7234, 0.0855, 0.8163], ["O", 0.3737, 0.6419, 0.7428], ["Y", 0.5699, 0.084, 0.7814], ["O", 0.5571, 0.4762, 0.7528], ["O", 0.1619, 0.3179, 0.634], ["O", 0.8724, 0.7385, 0.6906], ["O", 0.8298, 0.1939, 0.9645], ["Y", 0.884, 0.4022, 0.7332], ["Y", 0.0064, 0.5522, 0.8484], ["O", 0.8277, 0.2125, 0.704], ["O", 0.4911, 0.8018, 0.8702], ["O", 0.2654, 0.2692, 0.7601], ["Y", 0.7042, 0.6542, 0.7221], ["O", 0.6676, 0.3405, 0.6336], ["O", 0.1816, 0.7665, 0.7519], ["O", 0.1806, 0.8409, 0.6895], ["Y", 0.9542, 0.129, 0.9394], ["O", 0.4784, 0.1159, 0.6831], ["O", 0.0674, 0.9661, 0.7407], ["O", 0.4318, 0.1282, 0.7516], ["Y", 0.3328, 0.9157, 0.6525], ["O", 0.8595, 0.9356, 0.91], ["O", 0.0098, 0.5182, 0.9645], ["O", 0.3478, 0.1781, 0.9624], ["O", 0.9515, 0.0928, 0.7789], ["Ga", 0.4501, 0.2946, 0.7667], ["O", 0.1425, 0.9119, 0.8976], ["O", 0.4162, 0.4445, 0.8587], ["O", 0.1305, 0.2357, 0.9062], ["O", 0.4611, 0.1068, 0.8595], ["O", 0.8333, 0.1668, 0.6364], ["Y", 0.9852, 0.8122, 0.9338], ["Ga", 0.3375, 0.8411, 0.9507], ["O", 0.3412, 0.6825, 0.9639], ["Y", 0.3271, 0.8838, 0.8739], ["O", 0.2908, 0.2288, 0.6899], ["Y", 0.2048, 0.6208, 0.783], ["Y", 0.1676, 0.3803, 0.866], ["O", 0.7196, 0.8048, 0.7577], ["O", 0.1335, 0.8107, 0.6295], ["O", 0.3224, 0.1587, 0.6339], ["Y", 0.0105, 0.3433, 0.6668], ["Y", 0.8576, 0.0374, 0.7266], ["O", 0.4937, 0.0083, 0.9677], ["Y", 0.6468, 0.0491, 0.6739], ["Ga", 0.16, 0.1651, 0.6562], ["O", 0.8312, 0.5827, 0.9124], ["Y", 0.3335, 0.4233, 0.7215], ["O", 0.973, 0.5318, 0.8016], ["Y", 0.711, 0.2053, 0.8567], ["Ga", 0.1228, 0.0928, 0.7731], ["O", 0.1558, 0.3149, 0.964], ["Y", 0.4604, 0.6507, 0.6615], ["Y", 0.8483, 0.88, 0.6603], ["O", 0.6693, 0.8553, 0.9623], ["O", 0.0064, 0.5221, 0.6948], ["Y", 0.2369, 0.6832, 0.7095], ["O", 0.9388, 0.7817, 0.79], ["O", 0.4325, 0.8255, 0.6832], ["O", 0.4737, 0.7919, 0.7949], ["O", 0.7452, 0.2169, 0.9048], ["O", 0.4885, 0.4924, 0.6328], ["O", 0.8326, 0.688, 0.632], ["Y", 0.2894, 0.0468, 0.7142], ["O", 0.6295, 0.9925, 0.7467], ["O", 0.0282, 0.0106, 0.6309], ["Y", 0.9158, 0.4359, 0.9238], ["O", 0.0682, 0.4211, 0.7575], ["O", 0.5329, 0.3522, 0.9128], ["O", 0.0017, 0.1114, 0.6824], ["O", 0.1702, 0.8362, 0.9642], ["Y", 0.7888, 0.8826, 0.8042], ["Y", 0.3335, 0.3381, 0.9344], ["O", 0.6776, 0.3557, 0.9628], ["O", 0.0867, 0.5191, 0.8911], ["O", 0.0073, 0.9905, 0.9646], ["O", 0.535, 0.0138, 0.6304], ["O", 0.1603, 0.7892, 0.8385], ["O", 0.936, 0.8969, 0.8399], ["O", 0.4304, 0.9183, 0.9168], ["O", 0.9991, 0.4939, 0.6334], ["O", 0.7568, 0.2968, 0.7735], ["O", 0.6635, 0.6535, 0.8252], ["Ga", 0.6646, 0.5267, 0.9395], ["O", 0.3268, 0.6914, 0.6312], ["Y", 0.7539, 0.5157, 0.794], ["Y", 0.9321, 0.2829, 0.7979], ["Y", 0.5053, 0.3299, 0.6627], ["O", 0.2226, 0.5408, 0.828], ["O", 0.5267, 0.5194, 0.6925], ["O", 0.2139, 0.0485, 0.8027], ["Y", 0.0391, 0.0221, 0.8775], ["Ga", 0.015, 0.7768, 0.7532], ["Ga", 0.5408, 0.7988, 0.7565], ["O", 0.5978, 0.6254, 0.9124], ["O", 0.7583, 0.4347, 0.8494], ["O", 0.8549, 0.5943, 0.7459]]}, "structure_after_r2scan": {"lattice_angstrom": [[9.228, 5.328, 0.0], [-9.228, 5.328, 0.0], [0.0, 0.0, 45.939]], "sites_fractional": [["Si", 0.9983, 0.4952, 0.5973], ["Si", 0.1557, 0.824, 0.5944], ["Si", 0.0028, 0.9989, 0.5951], ["Si", 0.1652, 0.329, 0.5973], ["Si", 0.3291, 0.6685, 0.596], ["Si", 0.3306, 0.1618, 0.5965], ["Si", 0.4961, 0.4952, 0.5967], ["Si", 0.6615, 0.8281, 0.5973], ["Si", 0.5086, 0.0017, 0.5952], ["Si", 0.6679, 0.3332, 0.598], ["Si", 0.8302, 0.6664, 0.5965], ["Si", 0.8315, 0.1637, 0.5997], ["C", 0.1616, 0.6615, 0.5819], ["C", 0.3321, 0.9948, 0.5841], ["C", 0.1678, 0.1661, 0.5824], ["C", 0.33, 0.4986, 0.5838], ["C", 0.4996, 0.8316, 0.5822], ["C", 0.4983, 0.3291, 0.5835], ["C", 0.6624, 0.663, 0.5831], ["C", 0.8314, 0.9971, 0.5846], ["C", 0.6711, 0.1695, 0.583], ["C", 0.8332, 0.4997, 0.5838], ["C", 0.9956, 0.8314, 0.5813], ["C", 0.9983, 0.3285, 0.5842], ["Si", 0.1653, 0.6651, 0.5414], ["Si", 0.3333, 0.9992, 0.542], ["Si", 0.1672, 0.1671, 0.5415], ["Si", 0.3324, 0.4996, 0.5422], ["Si", 0.5003, 0.8328, 0.5416], ["Si", 0.4998, 0.3325, 0.5422], ["Si", 0.6658, 0.6661, 0.542], ["Si", 0.8325, 0.9996, 0.5425], ["Si", 0.6684, 0.1678, 0.5421], ["Si", 0.8333, 0.4998, 0.5423], ["Si", 0.9987, 0.8326, 0.5411], ["Si", 0.9993, 0.3321, 0.5425], ["C", 0.1667, 0.5, 0.5281], ["C", 0.3333, 0.8333, 0.5281], ["C", 0.1667, 1.0, 0.5281], ["C", 0.3333, 0.3333, 0.5281], ["C", 0.5, 0.6667, 0.5281], ["C", 0.5, 0.1667, 0.5281], ["C", 0.6667, 0.5, 0.5281], ["C", 0.8333, 0.8333, 0.5281], ["C", 0.6667, 1.0, 0.5281], ["C", 0.8333, 0.3333, 0.5281], ["C", 0.0, 0.6667, 0.5281], ["C", 0.0, 0.1667, 0.5281], ["Si", 0.1667, 0.5, 0.4869], ["Si", 0.3333, 0.8333, 0.4869], ["Si", 0.1667, 1.0, 0.4869], ["Si", 0.3333, 0.3333, 0.4869], ["Si", 0.5, 0.6667, 0.4869], ["Si", 0.5, 0.1667, 0.4869], ["Si", 0.6667, 0.5, 0.4869], ["Si", 0.8333, 0.8333, 0.4869], ["Si", 0.6667, 1.0, 0.4869], ["Si", 0.8333, 0.3333, 0.4869], ["Si", 0.0, 0.6667, 0.4869], ["Si", 0.0, 0.1667, 0.4869], ["C", 0.1667, 0.6667, 0.4732], ["C", 0.3333, 0.0, 0.4732], ["C", 0.1667, 0.1667, 0.4732], ["C", 0.3333, 0.5, 0.4732], ["C", 0.5, 0.8333, 0.4732], ["C", 0.5, 0.3333, 0.4732], ["C", 0.6667, 0.6667, 0.4732], ["C", 0.8333, 0.0, 0.4732], ["C", 0.6667, 0.1667, 0.4732], ["C", 0.8333, 0.5, 0.4732], ["C", 0.0, 0.8333, 0.4732], ["C", 0.0, 0.3333, 0.4732], ["Si", 0.1667, 0.6667, 0.4321], ["Si", 0.3333, 0.0, 0.4321], ["Si", 0.1667, 0.1667, 0.4321], ["Si", 0.3333, 0.5, 0.4321], ["Si", 0.5, 0.8333, 0.4321], ["Si", 0.5, 0.3333, 0.4321], ["Si", 0.6667, 0.6667, 0.4321], ["Si", 0.8333, 0.0, 0.4321], ["Si", 0.6667, 0.1667, 0.4321], ["Si", 0.8333, 0.5, 0.4321], ["Si", 0.0, 0.8333, 0.4321], ["Si", 0.0, 0.3333, 0.4321], ["C", 1.0, 0.5, 0.4185], ["C", 0.1667, 0.8333, 0.4185], ["C", 0.0, 0.0, 0.4185], ["C", 0.1667, 0.3333, 0.4185], ["C", 0.3333, 0.6667, 0.4185], ["C", 0.3333, 0.1667, 0.4185], ["C", 0.5, 0.5, 0.4185], ["C", 0.6667, 0.8333, 0.4185], ["C", 0.5, 1.0, 0.4185], ["C", 0.6667, 0.3333, 0.4185], ["C", 0.8333, 0.6667, 0.4185], ["C", 0.8333, 0.1667, 0.4185], ["Si", 1.0, 0.5, 0.3773], ["Si", 0.1667, 0.8333, 0.3773], ["Si", 0.0, 0.0, 0.3773], ["Si", 0.1667, 0.3333, 0.3773], ["Si", 0.3333, 0.6667, 0.3773], ["Si", 0.3333, 0.1667, 0.3773], ["Si", 0.5, 0.5, 0.3773], ["Si", 0.6667, 0.8333, 0.3773], ["Si", 0.5, 1.0, 0.3773], ["Si", 0.6667, 0.3333, 0.3773], ["Si", 0.8333, 0.6667, 0.3773], ["Si", 0.8333, 0.1667, 0.3773], ["C", 0.1667, 0.6667, 0.3636], ["C", 0.3333, 0.0, 0.3636], ["C", 0.1667, 0.1667, 0.3636], ["C", 0.3333, 0.5, 0.3636], ["C", 0.5, 0.8333, 0.3636], ["C", 0.5, 0.3333, 0.3636], ["C", 0.6667, 0.6667, 0.3636], ["C", 0.8333, 0.0, 0.3636], ["C", 0.6667, 0.1667, 0.3636], ["C", 0.8333, 0.5, 0.3636], ["C", 0.0, 0.8333, 0.3636], ["C", 0.0, 0.3333, 0.3636], ["H", 0.1667, 0.6667, 0.3403], ["H", 0.3333, 0.0, 0.3403], ["H", 0.1667, 0.1667, 0.3403], ["H", 0.3333, 0.5, 0.3403], ["H", 0.5, 0.8333, 0.3403], ["H", 0.5, 0.3333, 0.3403], ["H", 0.6667, 0.6667, 0.3403], ["H", 0.8333, 0.0, 0.3403], ["H", 0.6667, 0.1667, 0.3403], ["H", 0.8333, 0.5, 0.3403], ["H", 0.0, 0.8333, 0.3403], ["H", 0.0, 0.3333, 0.3403], ["Si", 0.0038, 0.506, 0.9995], ["Si", 0.167, 0.8335, 0.0012], ["Si", 0.0028, 0.9981, 0.0003], ["Si", 0.1635, 0.3306, 0.9994], ["Si", 0.336, 0.6679, 0.9998], ["Si", 0.3367, 0.1679, 0.9989], ["Si", 0.5012, 0.501, 0.9999], ["Si", 0.6684, 0.8399, 0.9977], ["Si", 0.5017, 0.0029, 0.0031], ["Si", 0.6704, 0.3392, 0.9993], ["Si", 0.8282, 0.665, 0.0008], ["Si", 0.8341, 0.1756, 0.9994], ["C", 0.1703, 0.6693, 0.0139], ["C", 0.3323, 0.0014, 0.0142], ["C", 0.1689, 0.1663, 0.0131], ["C", 0.3327, 0.4991, 0.0124], ["C", 0.5022, 0.8348, 0.014], ["C", 0.5021, 0.3349, 0.0132], ["C", 0.6649, 0.6704, 0.0132], ["C", 0.8366, 0.0054, 0.0121], ["C", 0.668, 0.1717, 0.0138], ["C", 0.8348, 0.5023, 0.0137], ["C", 0.9987, 0.8308, 0.0136], ["C", 0.0017, 0.3376, 0.0134], ["Si", 0.1674, 0.667, 0.0549], ["Si", 0.3326, 0.0003, 0.0551], ["Si", 0.1672, 0.1666, 0.0545], ["Si", 0.333, 0.4997, 0.0543], ["Si", 0.5005, 0.8329, 0.0548], ["Si", 0.5004, 0.3333, 0.0545], ["Si", 0.6659, 0.6675, 0.0545], ["Si", 0.8338, 0.0011, 0.054], ["Si", 0.6674, 0.1682, 0.0549], ["Si", 0.8333, 0.4999, 0.0547], ["Si", 0.9997, 0.8325, 0.0549], ["Si", 0.0004, 0.334, 0.0545], ["C", 0.1667, 0.5, 0.0684], ["C", 0.3333, 0.8333, 0.0684], ["C", 0.1667, 1.0, 0.0684], ["C", 0.3333, 0.3333, 0.0684], ["C", 0.5, 0.6667, 0.0684], ["C", 0.5, 0.1667, 0.0684], ["C", 0.6667, 0.5, 0.0684], ["C", 0.8333, 0.8333, 0.0684], ["C", 0.6667, 1.0, 0.0684], ["C", 0.8333, 0.3333, 0.0684], ["C", 0.0, 0.6667, 0.0684], ["C", 0.0, 0.1667, 0.0684], ["Si", 0.1667, 0.5, 0.1096], ["Si", 0.3333, 0.8333, 0.1096], ["Si", 0.1667, 1.0, 0.1096], ["Si", 0.3333, 0.3333, 0.1096], ["Si", 0.5, 0.6667, 0.1096], ["Si", 0.5, 0.1667, 0.1096], ["Si", 0.6667, 0.5, 0.1096], ["Si", 0.8333, 0.8333, 0.1096], ["Si", 0.6667, 1.0, 0.1096], ["Si", 0.8333, 0.3333, 0.1096], ["Si", 0.0, 0.6667, 0.1096], ["Si", 0.0, 0.1667, 0.1096], ["C", 0.1667, 0.6667, 0.1233], ["C", 0.3333, 0.0, 0.1233], ["C", 0.1667, 0.1667, 0.1233], ["C", 0.3333, 0.5, 0.1233], ["C", 0.5, 0.8333, 0.1233], ["C", 0.5, 0.3333, 0.1233], ["C", 0.6667, 0.6667, 0.1233], ["C", 0.8333, 0.0, 0.1233], ["C", 0.6667, 0.1667, 0.1233], ["C", 0.8333, 0.5, 0.1233], ["C", 0.0, 0.8333, 0.1233], ["C", 0.0, 0.3333, 0.1233], ["Si", 0.1667, 0.6667, 0.1644], ["Si", 0.3333, 0.0, 0.1644], ["Si", 0.1667, 0.1667, 0.1644], ["Si", 0.3333, 0.5, 0.1644], ["Si", 0.5, 0.8333, 0.1644], ["Si", 0.5, 0.3333, 0.1644], ["Si", 0.6667, 0.6667, 0.1644], ["Si", 0.8333, 0.0, 0.1644], ["Si", 0.6667, 0.1667, 0.1644], ["Si", 0.8333, 0.5, 0.1644], ["Si", 0.0, 0.8333, 0.1644], ["Si", 0.0, 0.3333, 0.1644], ["C", 1.0, 0.5, 0.178], ["C", 0.1667, 0.8333, 0.178], ["C", 0.0, 0.0, 0.178], ["C", 0.1667, 0.3333, 0.178], ["C", 0.3333, 0.6667, 0.178], ["C", 0.3333, 0.1667, 0.178], ["C", 0.5, 0.5, 0.178], ["C", 0.6667, 0.8333, 0.178], ["C", 0.5, 1.0, 0.178], ["C", 0.6667, 0.3333, 0.178], ["C", 0.8333, 0.6667, 0.178], ["C", 0.8333, 0.1667, 0.178], ["Si", 1.0, 0.5, 0.2192], ["Si", 0.1667, 0.8333, 0.2192], ["Si", 0.0, 0.0, 0.2192], ["Si", 0.1667, 0.3333, 0.2192], ["Si", 0.3333, 0.6667, 0.2192], ["Si", 0.3333, 0.1667, 0.2192], ["Si", 0.5, 0.5, 0.2192], ["Si", 0.6667, 0.8333, 0.2192], ["Si", 0.5, 1.0, 0.2192], ["Si", 0.6667, 0.3333, 0.2192], ["Si", 0.8333, 0.6667, 0.2192], ["Si", 0.8333, 0.1667, 0.2192], ["C", 0.1667, 0.6667, 0.233], ["C", 0.3333, 0.0, 0.233], ["C", 0.1667, 0.1667, 0.233], ["C", 0.3333, 0.5, 0.233], ["C", 0.5, 0.8333, 0.233], ["C", 0.5, 0.3333, 0.233], ["C", 0.6667, 0.6667, 0.233], ["C", 0.8333, 0.0, 0.233], ["C", 0.6667, 0.1667, 0.233], ["C", 0.8333, 0.5, 0.233], ["C", 0.0, 0.8333, 0.233], ["C", 0.0, 0.3333, 0.233], ["H", 0.1667, 0.6667, 0.2563], ["H", 0.3333, 0.0, 0.2563], ["H", 0.1667, 0.1667, 0.2563], ["H", 0.3333, 0.5, 0.2563], ["H", 0.5, 0.8333, 0.2563], ["H", 0.5, 0.3333, 0.2563], ["H", 0.6667, 0.6667, 0.2563], ["H", 0.8333, 0.0, 0.2563], ["H", 0.6667, 0.1667, 0.2563], ["H", 0.8333, 0.5, 0.2563], ["H", 0.0, 0.8333, 0.2563], ["H", 0.0, 0.3333, 0.2563], ["O", 0.1529, 0.1754, 0.8462], ["Y", 0.5493, 0.162, 0.9322], ["Y", 0.6095, 0.8176, 0.9166], ["O", 0.522, 0.2922, 0.8013], ["Y", 0.4556, 0.6455, 0.8366], ["O", 0.8141, 0.6594, 0.965], ["O", 0.5021, 0.4923, 0.9639], ["Y", 0.3643, 0.2126, 0.8363], ["O", 0.652, 0.82, 0.6336], ["O", 0.7086, 0.8675, 0.6965], ["O", 0.9434, 0.293, 0.8469], ["O", 0.2433, 0.4874, 0.6873], ["Ga", 0.0727, 0.8527, 0.8199], ["Y", 0.9788, 0.6491, 0.6621], ["Y", 0.6431, 0.5168, 0.8739], ["O", 0.7189, 0.061, 0.8175], ["O", 0.3715, 0.6223, 0.7428], ["Y", 0.5645, 0.0574, 0.7825], ["O", 0.5369, 0.4391, 0.7469], ["O", 0.1592, 0.3116, 0.6338], ["O", 0.8653, 0.7196, 0.6906], ["O", 0.8334, 0.1957, 0.9638], ["Y", 0.8856, 0.3824, 0.7341], ["Y", 0.0048, 0.5304, 0.8493], ["O", 0.8238, 0.1963, 0.7043], ["O", 0.4855, 0.7901, 0.8716], ["O", 0.2567, 0.2278, 0.7553], ["Y", 0.6982, 0.6328, 0.7221], ["O", 0.6666, 0.3359, 0.6335], ["O", 0.1671, 0.728, 0.7527], ["O", 0.1786, 0.8286, 0.6901], ["Y", 0.9502, 0.1167, 0.9398], ["O", 0.4752, 0.1055, 0.6831], ["O", 0.0575, 0.9327, 0.7411], ["O", 0.4294, 0.0969, 0.7513], ["Y", 0.3311, 0.9035, 0.6528], ["O", 0.8555, 0.9272, 0.9094], ["O", 0.0104, 0.5214, 0.9646], ["O", 0.3484, 0.1721, 0.9627], ["O", 0.9475, 0.0662, 0.7792], ["Ga", 0.4452, 0.2661, 0.7646], ["O", 0.1385, 0.8967, 0.8969], ["O", 0.4119, 0.4271, 0.8592], ["O", 0.128, 0.2168, 0.9065], ["O", 0.4581, 0.092, 0.8577], ["O", 0.8317, 0.1616, 0.636], ["Y", 0.9855, 0.8007, 0.9344], ["Ga", 0.3379, 0.8371, 0.9512], ["O", 0.3421, 0.6786, 0.9638], ["Y", 0.3244, 0.8728, 0.8743], ["O", 0.2868, 0.2171, 0.6886], ["Y", 0.2024, 0.5918, 0.7833], ["Y", 0.165, 0.3613, 0.8671], ["O", 0.7089, 0.7702, 0.7598], ["O", 0.1325, 0.8067, 0.6297], ["O", 0.3195, 0.1537, 0.6332], ["Y", 0.0077, 0.3341, 0.6662], ["Y", 0.8547, 0.022, 0.7264], ["O", 0.4939, 0.0032, 0.9677], ["Y", 0.6441, 0.039, 0.6732], ["Ga", 0.1565, 0.1561, 0.6553], ["O", 0.8315, 0.5678, 0.9124], ["Y", 0.3297, 0.4046, 0.7204], ["O", 0.9733, 0.5019, 0.8022], ["Y", 0.707, 0.1865, 0.8575], ["Ga", 0.1162, 0.0632, 0.7728], ["O", 0.1535, 0.31, 0.9638], ["Y", 0.458, 0.6406, 0.6611], ["Y", 0.8449, 0.8663, 0.6604], ["O", 0.6722, 0.855, 0.9623], ["O", 0.0016, 0.5074, 0.6954], ["Y", 0.2368, 0.6704, 0.7096], ["O", 0.934, 0.7499, 0.7915], ["O", 0.4328, 0.8161, 0.6835], ["O", 0.4624, 0.768, 0.7957], ["O", 0.7392, 0.2026, 0.905], ["O", 0.4866, 0.4861, 0.6322], ["O", 0.8337, 0.6818, 0.6319], ["Y", 0.2834, 0.0373, 0.7138], ["O", 0.6339, 0.9706, 0.7491], ["O", 0.0225, 0.0036, 0.6308], ["Y", 0.9115, 0.4194, 0.9259], ["O", 0.0655, 0.3887, 0.7581], ["O", 0.529, 0.3422, 0.9128], ["O", 0.9995, 0.0988, 0.6826], ["O", 0.1714, 0.8341, 0.9642], ["Y", 0.7858, 0.8569, 0.8052], ["Y", 0.3298, 0.3266, 0.9352], ["O", 0.6776, 0.351, 0.9626], ["O", 0.08, 0.4951, 0.8919], ["O", 0.0074, 0.9831, 0.9644], ["O", 0.5311, 0.0091, 0.6304], ["O", 0.1585, 0.7664, 0.839], ["O", 0.937, 0.8775, 0.8401], ["O", 0.4262, 0.9135, 0.9169], ["O", 0.999, 0.4879, 0.6332], ["O", 0.7532, 0.274, 0.775], ["O", 0.6573, 0.6418, 0.8287], ["Ga", 0.6638, 0.5172, 0.9396], ["O", 0.3269, 0.6871, 0.6311], ["Y", 0.7578, 0.4848, 0.7954], ["Y", 0.9278, 0.2545, 0.799], ["Y", 0.5019, 0.3217, 0.6617], ["O", 0.2192, 0.519, 0.8293], ["O", 0.5231, 0.5102, 0.6911], ["O", 0.2104, 0.0255, 0.8027], ["Y", 0.0339, 0.0061, 0.8777], ["Ga", 0.0059, 0.7465, 0.754], ["Ga", 0.5372, 0.7748, 0.758], ["O", 0.6053, 0.621, 0.9117], ["O", 0.7555, 0.4183, 0.8476], ["O", 0.8432, 0.5657, 0.7469]]}, "definitions": "The barrier for holes is the channel's valence edge less the insulator's, and that for electrons is the insulator's conduction edge less the channel's. By our own rule, the glass's valence edge passes over one filled level for every 20 anions, which in oxides usually puts it 0.2 to 0.7 eV under the highest, and with nitrogen can put it further. Its conduction edge passes over up to as many empty levels that are spread over fewer than ten atoms.", "run_times": ["r²SCAN and HSE06 on the channel's crystal (8 atoms): 8 s on 16 vCPUs (Intel Xeon).", "melt, quench and vibrations of the glass with PET-MAD, 6 runs (100 atoms): 1,269 to 1,953 s each on 4 vCPUs (AMD EPYC).", "r²SCAN relaxation of the glass in the DFT code, 6 runs (100 atoms): 99 to 642 s each on 16 vCPUs (AMD EPYC, Intel Xeon).", "levels of the glass in the DFT code, once with HSE06 and twice with dielectric-dependent PBE0, 6 runs (100 atoms): 203 to 307 s each on 16 vCPUs (AMD EPYC).", "melt and quench of the insulator on the channel with PET-MAD, 10 runs (280 atoms): 1,130 to 2,402 s each on 16 vCPUs (AMD EPYC).", "r²SCAN relaxation of the stack in the DFT code, 10 runs (376 atoms): 203 to 528 s each on 16 vCPUs (AMD EPYC, Intel Xeon)."]}